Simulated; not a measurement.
{"material": "amorphous SiO₂/largely crystalline HfO₂ with an oxide layer of 75% Dy and 25% Ti", "family": "dipole layers between amorphous silica and largely crystalline hafnia", "design": {"dopant": "Dy", "codopant": "Ti", "share": 25}, "added_cations_1e14_per_cm2": {"Dy": 5.44, "Ti": 1.81}, "method": "Learned potentials made this structure. NEP89 quenched the two films, and PET-MAD relaxed them, and then, with every mass set to 25 u, melted the middle of the stack at 5000 K, held it at 3200 K for 4.5 ps, cooled it to 1400 K in 9 ps and then to 100 K, and relaxed it. r²SCAN in our DFT code at 500 eV (PAW, Γ point, dipole correction) then relaxed it for up to 12 steps, towards 0.12 eV/Å. Atoms tagged 0 stayed where the potentials put them, and those tagged 2 moved as one body. The undoped stacks' and crystalline oxides' values were calculated beforehand in our DFT code, with the same PAW files. A threshold shift is the vacuum step of a blank, which is the same stack with a layer of HfO₂, less this stack's. The learned potential is poor for open 4f shells, so it melted Y in place of Dy, and only the DFT relaxation tells the two apart. There Dy is trivalent, with its 4f electrons held in the core, so their levels are left out of the gap.", "check_against_measurements": "This method missed its check: for six elements, differences between mean shifts were 0.32 V off, where 0.25 was allowed and predicting no change gives 0.44. That supports a large change's direction, and not its size. The other quantities are unchecked. Measured with Dy alone, in other stacks: about −0.25 V from a 1 nm cap, of which an unknown share reached the interface (Van Elshocht et al., Journal of Vacuum Science and Technology B 27, 209, 2009). Measured with Ti alone, in other stacks: about +0.25 V for 1 nm of its oxide (Maeng et al., Applied Physics Letters 96, 082905, 2010).", "limits": "There is no silicon channel, gate metal or fixed charge, and the layer was put at the interface by hand. The potentials have no explicit long-range electrostatics. PET-MAD's energies favour large dipoles more than r²SCAN's do, so it probably exaggerates differences between layers. The slab's free faces can set its gap. The melt's height is fixed by an assumed volume for each oxide, which the added thickness mostly repeats.", "note": "This is one small glass. Its step scatters from glass to glass by 0.6 to 1.2 V, depending on the layer, so only the mean of many is a prediction. A state's shares are as our DFT code divides it among the atoms, and another division would give other shares.", "caution": "Some of these results are doubtful; see the notes after them.", "zero_of_the_shifts": "The blank only adds HfO₂ to HfO₂, which should shift nothing, yet its vacuum step lies 0.26 ± 0.05 V from that of the stack with no layer, for an unknown cause. So the zero of these shifts is unsure by about that much, and those from the blank were mostly more negative than the measured ones. This layer's mean shift is negative from the blank and positive from the stack with no layer, so the calculation doesn't show which way it moves a threshold.", "threshold_shift_of_all_cells_V": {"mean": -0.188, "standard_error": 0.069, "cells": 127, "mean_from_the_stack_with_no_layer": 0.077}, "r2SCAN": {"vacuum_step_hafnia_less_silica_eV": -1.844, "slab_gap_eV": 3.069, "highest_filled_state_shares": {"O": 0.95, "Si": 0.03, "Hf": 0.0, "Dy": 0.02, "Ti": 0.0}, "lowest_empty_state_shares": {"O": 0.2, "Si": 0.0, "Hf": 0.03, "Dy": 0.01, "Ti": 0.75}, "threshold_shift_V": 0.022, "largest_force_left_eV_per_angstrom": 0.11, "dopants": {"Dy": {"effective_coordination_number": 5.18, "oxygen_bond_angstrom": 2.258, "share_of_its_oxygens_on_Si": 0.35, "share_of_its_oxygens_on_Hf": 0.61}, "Ti": {"effective_coordination_number": 5.18, "oxygen_bond_angstrom": 1.922, "share_of_its_oxygens_on_Si": 0.09, "share_of_its_oxygens_on_Hf": 0.82}}, "Si_O_Si_bridges": 43, "oxygens_on_one_Si": 11, "O_O_bonds": 0}, "structure_from_the_learned_potentials": {"cell_angstrom": [10.5, 10.5, 29.0], "elements": "O O Si O O O O O O Si Si Si Si O O Si O Si O O O Si Si O O Si O O Si O O O O Si O Si Si O O Si O O O O O O O O Si O O O Si O O O O Si Si Si Si O Si Si O O O O O Si O O Hf O O Hf O Hf Hf O O O Hf Hf O O Hf O Hf O Hf O O O Hf O Hf O O O O O Hf O O O O O O O O O O O O O O O O Hf O O Hf Hf O O O Hf O O Hf Hf O O O Hf O O Hf Hf O Hf Hf Hf O O O Dy Ti O Dy O O O Dy O Ti O O Dy O O Dy O Dy", "tags": "110010010100100011101110111010101001111001101001011001010110000100111010212121212121211122222212111112212222111211112111111211222211222212212122111111111111111111111", "positions_angstrom": [[4.409, 0.502, 14.254], [4.245, 8.463, 9.888], [0.344, 5.976, 6.194], [9.718, 9.804, 5.382], [4.205, 2.588, 10.229], [4.152, 6.838, 7.881], [7.251, 0.693, 5.267], [9.96, 6.856, 11.15], [0.529, 8.757, 7.501], [8.158, 9.252, 10.609], [0.458, 9.596, 8.873], [3.5, 6.407, 6.454], [6.036, 5.334, 11.893], [6.832, 5.11, 6.744], [0.654, 3.058, 7.926], [5.507, 4.121, 6.612], [7.023, 10.185, 9.766], [0.551, 7.588, 12.118], [8.252, 5.42, 9.23], [6.113, 8.684, 7.886], [1.765, 2.273, 10.318], [5.522, 3.294, 9.666], [8.442, 6.445, 10.49], [4.323, 5.068, 5.997], [0.187, 9.087, 12.658], [2.949, 8.853, 10.763], [5.022, 6.549, 12.147], [5.189, 3.599, 8.12], [0.568, 2.107, 9.252], [5.562, 2.706, 5.74], [5.782, 4.288, 13.121], [8.28, 10.356, 7.47], [8.01, 2.579, 12.17], [6.818, 10.139, 8.153], [4.544, 0.043, 5.35], [4.288, 0.591, 12.635], [2.964, 2.908, 11.204], [7.643, 8.546, 12.075], [9.699, 9.426, 9.9], [5.759, 1.071, 5.904], [3.595, 9.379, 7.501], [8.298, 7.049, 14.22], [6.739, 2.245, 9.968], [9.48, 6.137, 7.124], [3.39, 1.973, 12.534], [8.721, 3.647, 7.474], [3.735, 7.748, 5.492], [1.785, 9.326, 9.779], [0.486, 8.895, 5.867], [9.776, 2.492, 10.181], [7.878, 7.795, 9.84], [1.92, 6.02, 6.672], [4.563, 8.34, 8.305], [7.632, 5.782, 11.758], [1.916, 9.595, 5.422], [5.745, 4.682, 10.43], [0.292, 7.362, 5.298], [7.412, 8.272, 13.652], [7.167, 1.432, 11.325], [8.717, 0.44, 5.998], [3.476, 9.358, 5.872], [0.119, 4.393, 5.715], [10.071, 3.192, 6.709], [9.614, 2.837, 11.785], [9.642, 1.796, 5.997], [0.574, 0.648, 8.497], [2.154, 7.625, 11.584], [3.514, 9.892, 11.88], [5.808, 0.945, 12.114], [8.234, 5.179, 7.611], [8.371, 0.264, 11.587], [5.866, 0.78, 7.5], [6.625, 5.889, 22.207], [10.184, 3.206, 18.769], [4.876, 7.003, 21.916], [6.612, 6.923, 18.482], [6.624, 4.516, 23.679], [1.659, 4.244, 16.13], [1.378, 3.226, 23.307], [8.119, 9.688, 14.269], [3.127, 4.517, 23.678], [4.551, 2.616, 17.978], [8.377, 8.476, 23.303], [8.542, 9.755, 16.274], [1.379, 9.731, 21.72], [8.154, 8.358, 17.815], [8.438, 4.336, 19.49], [7.037, 3.045, 18.923], [3.125, 5.889, 22.204], [3.126, 9.766, 23.679], [10.126, 0.643, 22.203], [10.126, 4.519, 23.679], [3.126, 2.076, 23.733], [6.626, 7.326, 23.732], [1.284, 9.66, 19.64], [1.378, 4.48, 21.723], [9.698, 0.131, 13.339], [10.182, 5.561, 20.0], [4.96, 5.703, 18.088], [8.781, 0.594, 17.856], [1.983, 2.488, 17.08], [8.374, 4.481, 21.724], [8.377, 3.225, 23.306], [3.036, 8.405, 19.665], [10.126, 2.078, 23.731], [3.125, 7.325, 23.729], [4.876, 1.754, 21.916], [10.126, 7.328, 23.731], [2.924, 7.938, 14.869], [6.615, 8.349, 19.867], [6.736, 5.576, 20.067], [8.375, 9.73, 21.719], [0.472, 5.919, 15.817], [10.09, 0.35, 20.169], [8.246, 5.673, 17.993], [3.161, 0.4, 20.06], [8.376, 7.005, 21.915], [3.037, 5.637, 20.08], [6.59, 0.371, 19.821], [6.27, 1.558, 17.597], [4.925, 8.146, 17.866], [6.272, 2.501, 15.937], [10.482, 1.771, 17.136], [6.626, 0.64, 22.206], [10.407, 3.339, 15.808], [2.788, 2.915, 19.71], [10.126, 9.769, 23.672], [1.377, 8.476, 23.303], [4.876, 9.727, 21.722], [1.378, 1.757, 21.916], [8.405, 9.741, 19.56], [1.324, 4.27, 19.64], [4.877, 4.478, 21.721], [6.627, 2.076, 23.732], [6.627, 9.767, 23.678], [4.877, 8.473, 23.305], [1.36, 0.408, 18.067], [8.376, 1.756, 21.915], [3.126, 0.64, 22.207], [3.27, 6.834, 18.417], [1.376, 7.006, 21.914], [4.869, 9.543, 19.522], [10.125, 5.891, 22.207], [4.877, 3.225, 23.305], [1.793, 7.69, 17.309], [5.967, 8.277, 14.351], [0.793, 6.705, 13.482], [10.045, 6.977, 17.848], [3.073, 1.562, 18.439], [1.882, 5.188, 17.919], [3.226, 6.01, 13.067], [3.147, 4.411, 14.849], [9.918, 0.636, 15.431], [6.612, 10.279, 16.538], [4.933, 4.075, 19.53], [2.772, 4.374, 11.773], [1.255, 7.626, 15.475], [4.446, 0.232, 17.869], [10.012, 4.272, 12.324], [4.849, 2.934, 14.419], [10.478, 1.744, 12.645], [10.219, 8.501, 16.018], [4.738, 9.311, 15.677], [10.205, 8.461, 19.406], [9.515, 5.353, 14.033]]}, "structure_after_r2SCAN": {"cell_angstrom": [10.5, 10.5, 29.0], "elements": "O O Si O O O O O O Si Si Si Si O O Si O Si O O O Si Si O O Si O O Si O O O O Si O Si Si O O Si O O O O O O O O Si O O O Si O O O O Si Si Si Si O Si Si O O O O O Si O O Hf O O Hf O Hf Hf O O O Hf Hf O O Hf O Hf O Hf O O O Hf O Hf O O O O O Hf O O O O O O O O O O O O O O O O Hf O O Hf Hf O O O Hf O O Hf Hf O O O Hf O O Hf Hf O Hf Hf Hf O O O Dy Ti O Dy O O O Dy O Ti O O Dy O O Dy O Dy", "tags": "110010010100100011101110111010101001111001101001011001010110000100111010212121212121211122222212111112212222111211112111111211222211222212212122111111111111111111111", "positions_angstrom": [[4.361, 0.522, 14.199], [4.253, 8.475, 9.887], [0.344, 5.976, 6.194], [9.718, 9.804, 5.382], [4.212, 2.493, 10.157], [4.152, 6.838, 7.881], [7.251, 0.693, 5.267], [10.011, 6.778, 10.97], [0.529, 8.757, 7.501], [8.153, 9.173, 10.498], [0.458, 9.596, 8.873], [3.5, 6.407, 6.454], [6.111, 5.255, 11.868], [6.832, 5.11, 6.744], [0.654, 3.058, 7.926], [5.507, 4.121, 6.612], [6.982, 10.128, 9.759], [0.574, 7.471, 11.978], [8.238, 5.336, 9.225], [6.113, 8.684, 7.886], [1.75, 2.251, 10.301], [5.544, 3.2, 9.627], [8.467, 6.402, 10.416], [4.323, 5.068, 5.997], [0.218, 8.953, 12.536], [2.944, 8.834, 10.746], [5.11, 6.482, 12.029], [5.189, 3.599, 8.12], [0.565, 2.1, 9.228], [5.562, 2.706, 5.74], [5.871, 4.284, 13.159], [8.28, 10.356, 7.47], [8.007, 2.493, 12.103], [6.818, 10.139, 8.153], [4.544, 0.043, 5.35], [4.268, 0.594, 12.58], [2.984, 2.889, 11.12], [7.675, 8.403, 11.908], [9.689, 9.391, 9.858], [5.759, 1.071, 5.904], [3.595, 9.379, 7.501], [8.097, 7.047, 14.201], [6.754, 2.141, 9.885], [9.48, 6.137, 7.124], [3.402, 1.992, 12.473], [8.721, 3.647, 7.474], [3.735, 7.748, 5.492], [1.765, 9.314, 9.793], [0.486, 8.895, 5.867], [9.741, 2.442, 10.109], [7.907, 7.726, 9.698], [1.92, 6.02, 6.672], [4.563, 8.34, 8.305], [7.719, 5.721, 11.74], [1.916, 9.595, 5.422], [5.83, 4.531, 10.458], [0.292, 7.362, 5.298], [7.275, 8.226, 13.455], [7.159, 1.347, 11.254], [8.717, 0.44, 5.998], [3.476, 9.358, 5.872], [0.119, 4.393, 5.715], [10.071, 3.192, 6.709], [9.606, 2.756, 11.71], [9.642, 1.796, 5.997], [0.574, 0.648, 8.497], [2.192, 7.54, 11.506], [3.454, 9.884, 11.878], [5.791, 0.896, 12.053], [8.234, 5.179, 7.611], [8.348, 0.18, 11.502], [5.866, 0.78, 7.5], [6.531, 5.648, 21.736], [10.069, 2.979, 18.408], [4.782, 6.762, 21.445], [6.515, 6.68, 18.034], [6.529, 4.276, 23.208], [1.5, 4.061, 15.709], [1.283, 2.985, 22.836], [7.992, 9.653, 14.002], [3.032, 4.276, 23.207], [4.471, 2.393, 17.396], [8.282, 8.235, 22.832], [8.451, 9.535, 15.953], [1.284, 9.49, 21.249], [8.094, 8.097, 17.439], [8.326, 4.098, 19.057], [6.907, 2.802, 18.596], [3.03, 5.648, 21.733], [3.031, 9.526, 23.208], [10.032, 0.402, 21.732], [10.032, 4.278, 23.208], [3.032, 1.835, 23.262], [6.532, 7.085, 23.261], [1.213, 9.398, 19.167], [1.283, 4.24, 21.252], [9.685, 0.004, 13.136], [10.092, 5.346, 19.532], [4.869, 5.456, 17.608], [8.653, 0.398, 17.496], [1.861, 2.308, 16.645], [8.28, 4.24, 21.253], [8.282, 2.984, 22.835], [2.974, 8.155, 19.276], [10.032, 1.837, 23.26], [3.031, 7.084, 23.258], [4.782, 1.513, 21.445], [10.032, 7.088, 23.26], [2.842, 7.742, 14.639], [6.504, 8.098, 19.428], [6.629, 5.349, 19.608], [8.28, 9.49, 21.248], [0.278, 5.742, 15.555], [10.023, 0.124, 19.703], [8.127, 5.401, 17.532], [3.056, 0.175, 19.602], [8.281, 6.764, 21.444], [2.956, 5.39, 19.626], [6.487, 0.135, 19.396], [6.239, 1.303, 17.255], [4.813, 7.908, 17.452], [6.532, 2.294, 15.651], [10.37, 1.59, 16.764], [6.531, 0.399, 21.735], [10.222, 3.155, 15.468], [2.736, 2.695, 19.225], [10.031, 9.528, 23.201], [1.283, 8.235, 22.832], [4.781, 9.486, 21.251], [1.283, 1.516, 21.445], [8.333, 9.5, 19.138], [1.239, 4.018, 19.194], [4.783, 4.238, 21.25], [6.532, 1.835, 23.261], [6.532, 9.526, 23.207], [4.782, 8.232, 22.834], [1.288, 0.201, 17.631], [8.281, 1.516, 21.444], [3.031, 0.399, 21.736], [3.175, 6.603, 17.993], [1.281, 6.765, 21.443], [4.775, 9.296, 19.094], [10.031, 5.65, 21.736], [4.783, 2.984, 22.834], [1.631, 7.498, 17.043], [5.776, 8.284, 13.987], [0.692, 6.542, 13.314], [9.935, 6.719, 17.52], [2.973, 1.328, 17.96], [1.801, 4.946, 17.491], [3.306, 5.963, 12.954], [3.12, 4.346, 14.627], [9.87, 0.427, 15.155], [6.512, 9.992, 16.291], [4.826, 3.834, 19.04], [2.832, 4.383, 11.608], [1.123, 7.439, 15.159], [4.319, -0.005, 17.458], [10.036, 4.183, 12.238], [4.894, 2.883, 14.415], [10.482, 1.636, 12.52], [10.164, 8.358, 15.706], [4.568, 9.174, 15.427], [10.096, 8.232, 19.052], [9.246, 5.247, 13.851]]}, "notes_on_the_results": {"known_limit": "Where our DFT code holds a lanthanide's 4f shell in the core, it uses pslibrary's PAW files with an added f projector. That projector was set by agreement with VASP, so a repeat in VASP isn't wholly independent. "}, "run_times": ["melt and quench of 2 cells with the learned potential PET-MAD, 64 runs (165 atoms): 1,990 to 5,839 s each on 4 vCPUs (AMD EPYC, Intel Xeon).", "r²SCAN relaxation in our DFT code, 128 runs (165 atoms): 114 to 1,464 s each on 16 vCPUs (AMD EPYC, Intel Xeon).", "HSE06 single point in our DFT code, 4 runs (165 atoms): 517 to 882 s each on 16 vCPUs (AMD EPYC)."]}